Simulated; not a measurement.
{"material": "amorphous Hf₇₄Mg₁₉Al₇ oxynitride with 48% N", "nominal_atomic_percent": {"Al": 2.88, "Hf": 30.43, "Mg": 7.81, "N": 28.26, "O": 30.61}, "how_its_cells_were_made": "The learned potential PET-MAD-S 1.6 cooled 6 melts of about 101 atoms (starting temperature 4400 to 4500 K) at 98 to 290 K/ps, with its pressure corrected to DFT's, to 45% of their starting temperature, and then to 300 K in a few ps. VASP, in r²SCAN+rVV10 without spin, then relaxed each glass's atoms and volume at 0 K. Springs kept the hot anions from pairing. So fast a quench leaves more disorder than a real glass has, and the composition may really crystallise or unmix.", "cell": "Number 1 of 6. One cell's values scatter about the glass's.", "atoms_in_the_cell": {"Al": 3, "Hf": 31, "Mg": 8, "N": 29, "O": 31}, "structure": {"method": "A learned potential's quench, last relaxed in r²SCAN+rVV10 by our DFT code.", "cubic_cell_side_angstrom": 10.753, "positions_angstrom": {"Al": [[5.36, 1.67, 2.86], [9.74, 0.91, 7.06], [5.58, 9.37, 2.71]], "Hf": [[7.68, 3.54, 3.19], [0.51, 8.73, 2.97], [10.15, 5.61, 3.14], [0.58, 0.04, 0.45], [9.86, 3.7, 5.84], [2.74, 1.07, 2.74], [7.45, 5.9, 6.06], [4.88, 3.5, 5.46], [2.27, 4.04, 8.22], [2.34, 4.12, 3.47], [7.56, 5.18, 0.2], [3.0, 2.16, 10.45], [4.45, 6.65, 6.01], [0.92, 8.7, 8.92], [10.54, 2.75, 1.92], [9.89, 8.88, 6.33], [9.38, 8.3, 0.37], [2.01, 1.1, 6.97], [1.83, 5.63, 0.48], [8.2, 10.66, 9.27], [8.27, 8.47, 3.65], [6.67, 8.95, 6.89], [3.83, 9.86, 5.23], [7.37, 0.87, 5.04], [4.04, 9.72, 9.02], [10.19, 5.85, 8.89], [7.55, 3.18, 8.47], [3.14, 8.78, 1.01], [1.41, 6.2, 5.93], [5.01, 5.94, 9.26], [8.45, 0.44, 1.8]], "Mg": [[4.78, 4.06, 0.93], [0.18, 0.86, 4.38], [2.86, 6.93, 3.44], [10.51, 2.72, 9.66], [6.27, 8.51, 10.58], [5.44, 1.12, 7.81], [5.71, 0.91, 0.2], [5.45, 6.42, 2.21]], "N": [[1.65, 2.14, 8.75], [0.86, 4.67, 1.96], [7.8, 9.72, 0.33], [3.37, 4.33, 10.04], [9.19, 1.96, 3.37], [8.18, 7.79, 5.64], [0.19, 7.36, 7.34], [0.5, 7.12, 10.18], [1.54, 1.8, 1.0], [6.15, 9.58, 8.77], [6.3, 4.28, 9.64], [10.22, 9.61, 4.51], [4.57, 0.04, 3.45], [7.36, 10.28, 3.47], [10.12, 9.67, 9.66], [8.44, 10.22, 7.09], [6.3, 2.42, 4.29], [8.66, 4.84, 4.5], [9.54, 7.36, 2.34], [6.01, 6.77, 7.5], [5.77, 5.31, 5.11], [3.44, 10.35, 7.22], [2.21, 9.86, 10.12], [3.09, 5.37, 4.88], [9.7, 1.5, 0.48], [1.93, 10.03, 2.13], [5.96, 6.56, 0.16], [4.25, 2.05, 1.36], [10.07, 9.81, 1.74]], "O": [[6.41, 4.61, 1.96], [6.87, 1.46, 9.34], [0.21, 1.89, 6.1], [3.13, 5.89, 7.49], [5.98, 2.92, 7.09], [8.54, 2.11, 6.2], [0.72, 6.96, 4.16], [0.41, 10.4, 7.24], [1.88, 7.36, 1.73], [8.6, 6.73, 9.96], [9.02, 4.31, 1.75], [4.22, 8.06, 2.69], [0.51, 4.67, 7.19], [4.33, 0.94, 9.49], [6.66, 7.86, 2.72], [0.58, 4.56, 4.69], [3.2, 2.87, 6.7], [5.87, 0.06, 6.12], [5.04, 9.73, 0.87], [2.21, 0.38, 4.88], [3.76, 7.74, 9.83], [3.77, 2.74, 3.85], [1.19, 2.3, 3.44], [3.52, 5.26, 2.05], [5.33, 8.42, 5.42], [8.61, 4.7, 7.22], [6.81, 1.69, 1.7], [9.0, 4.15, 9.68], [9.3, 1.68, 8.56], [0.78, 4.57, 9.74], [2.81, 7.97, 5.34]]}}, "density": {"method": "The volume that VASP's r²SCAN+rVV10 gave after the learned potential's quench.", "known_error": "It was 4% from the measured density (root mean square) in 45 oxide glasses and dense films.", "g_per_cm3": 8.96}, "thermal_conductivity": {"method": "Calculated by the harmonic theory of Allen and Feldman, in r²SCAN+rVV10 without spin, by our plane-wave PAW DFT code. That relaxed the cell's atoms again at its volume, to 0.003 eV/Å, and found its force constants by perturbation theory, at 500 eV and Γ. They were interpolated to 4×4×4 wavevectors, with the long-ranged forces of the Born charges. A mode's diffusivity sums its couplings to the others by the heat flux, and we gave that sum's delta function a Gaussian's standard deviation of 1.2 meV, which is four spacings of the lower half of the modes. The modes have Bose–Einstein statistics, and the structure is frozen at every temperature. Anharmonicity, the long free paths of sound waves, any electrons' heat and a film's interfaces are left out.", "known_error": "It usually reads low, and it failed its check on films. For about 55 bulk oxide glasses at room temperature, it gave a median 0.8 of the measured value, and 0.65 to 1.1 for eight in ten. About a quarter of those were measured as diffusivities, which we multiplied by our own heat capacities. For 19 oxide and nitride films the median was 0.8 too, but that range was 0.5 to 1.6, and it predicted the changes between one laboratory's films no better than assuming none. In–Zn and In–Ga–Zn oxides read 0.45 to 0.75, and no oxide of Hf or Zr could be checked. Other temperatures are nearly unchecked, and the cold values can be much lower still, as Si₃N₄'s was at 100 K.", "at_300_k_w_per_m_k": 0.868, "along_x_y_and_z_at_300_k_w_per_m_k": [0.916, 0.879, 0.808], "by_temperature_w_per_m_k": {"100 K": 0.412, "150 K": 0.573, "200 K": 0.702, "250 K": 0.798, "300 K": 0.868, "400 K": 0.955, "500 K": 1.0, "600 K": 1.03}}, "dielectric_response": {"method": "Perturbation theory in r²SCAN+rVV10 by our DFT code, on a shifted 2×2×2 mesh, with the ions' part from the harmonic modes at Γ. One soft mode can dominate that part in a cell.", "known_error": "These weren't themselves checked against measurements. In 356 oxide cells both constants were a median 2% above those of a method in VASP, whose static constant erred by about 25% against measured oxides. That one was 1.6 to 1.8 times too high for five of nine films with much La or Zr, and only 0.4 to 0.6 of the four highest measured constants, those of Nb₂O₅, SrTa₂O₆, LaLuO₃ and a bismuth borate.", "electronic_dielectric_constant": 5.58, "static_dielectric_constant": 22.0, "mean_born_charges_e": {"Al": 3.07, "Hf": 4.69, "Mg": 2.2, "N": -3.17, "O": -2.59}}, "notes_on_the_results": {"remarks": ["1 of the 6 melts showed Bragg peaks at first, and ended amorphous only when cooled again, faster."]}, "run_times": ["r²SCAN+rVV10 relaxation, perturbation theory with a field and Allen–Feldman sums in our DFT code (102 atoms): 881 s on 16 vCPUs (AMD EPYC)."]}